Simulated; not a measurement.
{"formula": "ZrCrB", "space_group": "P4/nmm", "property": "magnetic moments under pressure", "method": {"name": "r²SCAN, from cells of slightly less and more volume with the shape and atoms relaxed, at 0 K", "program": "dft", "known_error": "In our tests of r²SCAN on three strongly magnetic metals, the net moment's fall with pressure was within 12% of the measured one in two of them, but three times too small in YFe₂, and in 29 crystals whose d ln m/d ln V was 1 or more, another meta-GGA found no magnetic order in half, and typically differed by a factor of two in the rest."}, "notes": ["The remaining notes are on the crystal's structure and ground state.", "r²SCAN puts the magnetic metals Cr, Fe and Co too low in energy beside many of their compounds, so one that has been made can seem unstable, most of all where that element is among its competing phases."], "caution": "The crystal's structure or ground state is in some doubt; see the notes after the results.", "structure": {"origin_choice": 2, "cell": {"a": 3.372, "c": 6.779}, "sites": [["Zr", "2c", 0.25, 0.25, 0.3521], ["Cr", "2a", 0.75, 0.25, 0], ["B", "2c", 0.25, 0.25, 0.7784]], "relaxed_in": "r²SCAN", "starting_structure": "a calculated one from the Alexandria database"}, "values": {"log_moment_slope_with_log_volume": null, "hydrostatic_bulk_modulus_GPa": 177}, "ground_state": {"method": "r²SCAN", "program": "dft", "energy_above_hull_meV_per_atom": 136, "magnetic_order": "antiferromagnetic", "kind_of_order_is_decided_in_this_method": false}, "notes_on_the_results": {"notes": ["With 2% less and more volume (steps of 0.02 in ln V), and the shape and atoms relaxed, in the same magnetic order, the pressure changes by +4.00 and −3.07 GPa, which is a bulk modulus of 177 GPa. Each 1% of volume changes a by 0.33% and c by 0.34%.", "The moments are lost when squeezed, so no slope is given. From the squeezed cell to the stretched one, the integral of the spin density's size is 0.000, 0.089 and 0.292 μB per atom.", "The remaining notes are on the crystal's structure and ground state.", "The magnetic order is undecided, since the lowest states are too close to rank with confidence. DFT often gives a metal weak moments that the real one lacks, so this one's may not be real."]}, "run_times": {"this_property": ["r²SCAN relaxation in a fixed cell, 9 runs (6 atoms, 1,152 k-points, spin-polarised): from 22 s (2 steps) to 2.5 min (4 steps) on 16 vCPUs (Intel Xeon), summing to 8.1 min."]}}